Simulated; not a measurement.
{"formula": "Bi3SbTe6", "space_group": "R-3m", "property": "a dopant's or impurity's charge states, levels and formation energy", "of": {"defect": "interstitial K"}, "series": ["Guests between the atoms in Bi3SbTe6 (R-3m)", "K between the atoms in different crystals"], "results": {"r²SCAN+rVV10": {"method": {"name": "r²SCAN+rVV10 supercell at one k-point, searched from several starting structures in PBEsol, corrected for its size, and set against HSE06's band edges, with the energies of the states that are stable or nearly so from a larger supercell of 120 atoms at four k-points", "program": "VASP 6.6.1 for the supercells and the alignment of the band edges, and our DFT code for the host's permittivities, gap in HSE06 and competing phases, with our own scripts for the search, the relaxations and the size correction", "known_error": "As it's run here, against 10 measured levels of interstitials (all in Si or Ge), this method was 0.08 eV off on average, or 7% of the gap (18% at worst), where guessing mid-gap is 27% off. Any that it didn't find in the gap (2) count as at its edge. That passed our mark. For impurities of all sorts it missed our pass mark in Ge, since it lacked over a fifth of the levels and it often mistook the change from one guest to another: 29 levels were 24% of the gap off on average, and mostly too high. The tests of the method as it's run here weren't blind: the calculation, and our rules for which values count, were refined after results on those cases had been seen, though nothing was fitted to them. Formation energies were checked only for 8 interstitial 3d metals in Si, and were 0.43 eV (16%) from measured ones on average, and mostly too low.", "formation_energies": "They are VASP's, all lowered by 0.04 eV, which is our DFT code's difference from it on single points at a charge of +1, each with its own elements. That is because VASP's PAW files here are lighter."}, "values": {"host_band_gap_in_HSE06_eV": 0.7, "stable_charges": [1, 0], "transition_levels": [{"charges": "+1/0", "rests_on": "a hydrogen-like model with r²SCAN's band mass", "above_valence_band_eV": 0.7, "below_conduction_band_eV": 0.0, "kind": "shallow donor"}], "formation_energy_with_fermi_level_at_valence_band_top_eV": {"+1": 1.0, "0": 1.7}, "formation_energy_with_fermi_level_in_mid_gap_eV": 1.35, "growth_for_these_energies": {"favours_the_defect": "most", "chemical_potentials_from_elements_at_0_K_eV": {"K": -2.13}, "in_equilibrium_with": ["elemental Sb", "solid Sb₂Te₃ from the Materials Project", "solid Bi₂Te₃ from the Materials Project", "solid KBiTe₂ (structure by analogy)"]}}, "bader_charges": {"method": "Bader's partition of r²SCAN+rVV10's density in our DFT code, on VASP's structures and spins, in units of e. They are usually much smaller than formal charges.", "by_the_cell's_charge": {"+1": {"guest": 0.71, "nearest_neighbours": [{"element": "Bi", "count": 2, "mean_charge": 0.72, "in_the_perfect_crystal": 0.75}, {"element": "Te", "count": 6, "mean_charge": -0.51, "in_the_perfect_crystal": -0.4}]}}}, "second_code": {"method": "Our DFT code repeated the stable states in r²SCAN+rVV10 as single points on VASP's structures and spins, with its own PAW files and its own energies of the elements. It then searched each for a lower electronic state, with the spin free and the atoms held. The structures, the band edges, any change in a larger supercell and any hydrogen-like estimate are taken from the first calculation, so those aren't checked.", "formation_energy_from_the_elements_in_mid_gap": {"VASP_eV": -0.74, "dft_eV": -0.78, "difference_as_percent": -4.7}, "search_by_charge": {"+1": "It found no state more than 0.05 eV lower."}}}, "HSE06": {"method": {"name": "HSE06 supercell at one k-point, with the atoms relaxed from where r²SCAN+rVV10 left them after a search in PBEsol, and corrected for its size, with r²SCAN+rVV10's changes of energy in a larger supercell of 120 atoms at four k-points", "program": "Our DFT code, after the semilocal runs in VASP 6.6.1, with our own scripts for the search, the relaxations and the size correction", "known_error": "As it's run here, against 9 measured levels of interstitials (all in Si or Ge), this method was 0.13 eV off on average, or 12% of the gap (28% at worst), where guessing mid-gap is 26% off. Any that it didn't find in the gap (2) count as at its edge. That missed our pass mark, since it lacked over a fifth of the levels. It gave no value for 1 more. For impurities of all sorts it missed our pass mark in Ge, since it lacked over a fifth of the levels and it often mistook the change from one guest to another: 30 levels were 24% of the gap off on average, and mostly too high. The tests of the method as it's run here weren't blind: the calculation, and our rules for which values count, were refined after results on those cases had been seen, though nothing was fitted to them."}, "values": {"host_band_gap_eV": 0.72, "stable_charges": [1, 0], "transition_levels": [{"charges": "+1/0", "rests_on": "a hydrogen-like model with r²SCAN's band mass", "above_valence_band_eV": 0.72, "below_conduction_band_eV": 0.0, "kind": "shallow donor"}]}}, "DD-RSH-CAM": {"method": {"name": "DD-RSH-CAM supercell at one k-point, with the atoms relaxed from where r²SCAN+rVV10 left them after a search in PBEsol, and corrected for its size, with r²SCAN+rVV10's changes of energy in a larger supercell of 120 atoms at four k-points", "program": "Our DFT code, after the semilocal runs in VASP 6.6.1, with our own scripts for the search, the relaxations and the size correction", "known_error": "As it's run here, against 9 measured levels of interstitials (all in Si or Ge), this method was 0.23 eV off on average, or 20% of the gap (54% at worst), and mostly too high, where guessing mid-gap is 26% off. Any that it didn't find in the gap (2) count as at its edge. That missed our pass mark, since it lacked over a fifth of the levels. It gave no value for 1 more. For impurities of all sorts it missed our pass mark in Ge, since it lacked over a fifth of the levels and it often mistook the change from one guest to another: 30 levels were 23% of the gap off on average, and mostly too high. The tests of the method as it's run here weren't blind: the calculation, and our rules for which values count, were refined after results on those cases had been seen, though nothing was fitted to them."}, "values": {"host_band_gap_eV": 0.56, "stable_charges": [1, 0], "transition_levels": [{"charges": "+1/0", "rests_on": "a hydrogen-like model with r²SCAN's band mass", "above_valence_band_eV": 0.56, "below_conduction_band_eV": 0.0, "kind": "shallow donor"}]}}}, "agreement": "The functionals r²SCAN+rVV10, HSE06 and DD-RSH-CAM agree that this defect can turn positive (a donor level), and that it is stable at a charge of +1 and 0. A level counts here however deep it is, and needn't dope the crystal. The one level that can be compared is (+1/0): r²SCAN+rVV10, HSE06 and DD-RSH-CAM make it shallow by the same hydrogen-like model, and differ by under 1% of the gap. These results aren't independent: the hybrids start from r²SCAN+rVV10's structures and spins, or from each other's, and try no other charge, and r²SCAN+rVV10 takes HSE06's band edges.", "formation_energy_from_the_elements_in_mid_gap": {"about": "The guest comes from its element at 0 K, and any atom that it replaces returns to its own, so no compound limits their chemical potentials. The Fermi level is in the middle of HSE06's gap, and each method has its own lowest charge there. The elements have r²SCAN's structures and magnetic orders in each method, but for weak moments and moves worth under 0.05 eV, and any change that r²SCAN found in a larger supercell is added in each. Unless it's noted otherwise, the r²SCAN and rev-vdW-DF2 values are VASP's, shifted by our DFT code's difference from it on single points in r²SCAN. The HSE06 value comes from the same code and supercells as its levels, with no dispersion forces. The rev-vdW-DF2 value comes from single points in VASP on r²SCAN's structures and spins, at each charge within 0.5 eV of the lowest in r²SCAN. HSE06's and rev-vdW-DF2's formation energies haven't been checked against measurements.", "r²SCAN+rVV10": {"program": "VASP, shifted towards our DFT code", "charge": 1, "energy_eV": -0.78}, "HSE06": {"program": "our DFT code", "charge": 1, "energy_eV": -0.53, "by_charge_with_fermi_level_at_valence_band_top_eV": {"+1": -0.89}}, "rev-vdW-DF2": {"program": "VASP, shifted towards our DFT code", "charge": 1, "energy_eV": -0.48}, "agreement": {"on_the_sign": "they agree", "spread_eV": 0.3, "spread_as_percent_of_the_mean_size": 50}}, "explaining_quantities": {"about": "These are for the first supercell, and the charges that came out stable, except those whose energy is only an estimate. Each functional relaxes from the last one's structure, and stops once it's predicted to gain under 8 meV more (16 in r²SCAN, after its first step), so distances may be a few hundredths of an Å off its own minimum, or still the last one's. One k-point can split bonds that should be equal, by as much as 6% for a soft centre in a narrow gap, and so a splitting of that size doesn't show a real distortion. A guest's move off its site may be false too. Orbitals are Kohn–Sham ones at the supercell's one k-point, which misses the band edges, and count from that functional's own valence-band top with no correction for the cell's charge, so they aren't transition levels. The nearest atoms needn't all be bonded.", "host_band_edges_on_r²SCAN+rVV10's_structure_with_the_mean_potentials_aligned": {"r²SCAN+rVV10": {"valence_band_top_eV": 0.0, "conduction_band_bottom_eV": 0.53}, "HSE06": {"valence_band_top_eV": -0.16, "conduction_band_bottom_eV": 0.54}}, "host_static_permittivity_in_r²SCAN_principal_values": [25.4, 127.7, 127.7], "r²SCAN+rVV10": {"moments_and_shares": "within VASP's atomic spheres", "by_charge": {"+1": {"nearest_atoms_Å": {"Te": [3.12, 3.13, 3.16, 3.16, 3.18, 3.19], "Bi": [3.42, 3.42]}, "largest_move_of_a_host_atom_Å": 0.28, "the_cell's_moment_μB": 0, "highest_filled_orbital": {"eV": -0.37, "percent_on_the_guest": 0}, "lowest_empty_orbital": {"eV": 0.96, "percent_on_the_guest": 1}}}}, "HSE06": {"moments_and_shares": "Hirshfeld's and Voronoi's, in our DFT code", "by_charge": {"+1": {"nearest_atoms_Å": {"Te": [3.15, 3.15, 3.18, 3.18, 3.2, 3.21], "Bi": [3.44, 3.44]}, "largest_move_of_a_host_atom_Å": 0.28, "the_cell's_moment_μB": 0, "highest_filled_orbital": {"eV": -0.34, "percent_on_the_guest": 1}, "lowest_empty_orbital": {"eV": 1.21, "percent_on_the_guest": 1}}}}, "DD-RSH-CAM": {"moments_and_shares": "Hirshfeld's and Voronoi's, in our DFT code", "by_charge": {"+1": {"nearest_atoms_Å": {"Te": [3.14, 3.15, 3.17, 3.18, 3.19, 3.2], "Bi": [3.42, 3.43]}, "largest_move_of_a_host_atom_Å": 0.29, "the_cell's_moment_μB": 0, "highest_filled_orbital": {"eV": -0.39, "percent_on_the_guest": 1}, "lowest_empty_orbital": {"eV": 1.06, "percent_on_the_guest": 1}}}}}, "structure": {"host": {"relaxed_in": "r²SCAN+rVV10", "relaxed_by": "our DFT code", "cell": {"a": 8.738, "c": 31.27}, "sites": [["Bi", "18h", 0.1658, 0.8342, 0.7317], ["Sb", "6c", 0, 0, 0.3973], ["Te", "3a", 0, 0, 0], ["Te", "6c", 0, 0, 0.2124], ["Te", "9e", 0.5, 0, 0], ["Te", "18h", 0.162, 0.838, 0.5479]], "starting_structure": "an ordered model of a disordered alloy, made by putting other elements into a structure from the Materials Project or the Crystallography Open Database and relaxing it with the learned potential PET-OMat"}, "defect_in_r²SCAN+rVV10": {"supercell_vectors_Å": [[-4.369, -2.523, -10.423], [8.738, 5.045, -10.423], [0.0, -15.135, 0.0]], "the_16_nearest_atoms_from_the_guest_by_charge_Å": {"+1": [["Te", 0.03, 2.67, 1.62], ["Te", -0.05, -2.69, -1.6], ["Te", -2.39, 1.24, -1.65], ["Te", 2.36, -1.27, 1.67], ["Te", 2.41, 1.29, -1.62], ["Te", -2.41, -1.32, 1.62], ["Bi", 0.04, -0.01, -3.42], ["Bi", -0.05, -0.02, 3.42], ["Te", 4.36, -2.44, -1.45], ["Te", -4.37, 2.42, 1.46], ["Te", 4.36, 2.44, 1.48], ["Te", -4.37, -2.47, -1.47], ["Te", 0.01, 5.09, -1.44], ["Te", -0.01, -5.12, 1.45], ["Bi", -2.21, 3.81, -3.2], ["Bi", 2.2, -3.83, -3.22]]}}}, "notes": {"on all the methods": ["Charges from +3 to −1 were calculated, in a supercell of 60 atoms whose images lie 11.6 Å apart. There, at one mean-value k-point, away from Γ, VASP relaxed 53 defect structures with PBEsol, and then, with r²SCAN+rVV10, the best at each charge that the defect held. A relaxation stops, often at its first step in the second functional, once it is predicted to gain under 4 meV more in the first or 8 meV in the second (16 after its first step), and that gain is counted. One that runs out of steps may have up to 50 meV left. The size correction (after Kumagai and Oba) uses a static permittivity of 25 to 128 by axis. Of the structures in PBEsol, 24 began from random places, at a charge of +1. An earlier best structure at each such charge was also relaxed further in PBEsol, towards a tolerance of 0.2 meV. Where PBEsol left other forms near the best there, the lowest few were relaxed in r²SCAN+rVV10 too. Last, one in PBEsol began from the best structure of a nearby charge. That stage found no clearly lower state that is counted.", "Only its likeliest places and some random ones were calculated, so a lower one may have been missed.", "A guest that takes a host atom's site, and leaves that atom between the others, can count as this defect too, but the search often misses such forms. The values aren't compared with those of the two as separate defects, which may cost less.", "Only the nearest neighbours are listed, so longer bonds may be left out.", "Every value leaves out spin–orbit coupling, which in r²SCAN+rVV10 narrows the host's gap by 0.46 eV (84%).", "The host was relaxed with its symmetry kept. On a coarser k-mesh that both codes took, VASP's gap with the supercell's PAW files differs from our DFT code's in HSE06 by −0.063 eV (−9.0%), and in DD-RSH-CAM by −0.051 eV (−9.0%). The conduction-band bottom is set by our DFT code's gap, so depths below it from VASP's cells would change by as much against VASP's own.", "DD-RSH-CAM's share of exact exchange comes from the electronic permittivity in r²SCAN, and wasn't made self-consistent. Fitted to the screening in the random-phase approximation on r²SCAN's bands, its inverse range is 1.16 Å⁻¹.", "Spin–orbit coupling closes the host's gap in r²SCAN, or nearly does, and may invert its bands, so that gap's change may understate how far the edges move.", "The search can still miss a lower structure. In 91 settled defects of a random sample, twelve further random starting structures at each charge that they held lowered the least energy at some Fermi level by over 0.1 eV in 11, in r²SCAN's first supercell. The median of those falls was 0.4 eV (17% of the gap), and the largest 1.9 eV. Counting unstable charges too, 27 of 424 states fell by over 0.1 eV. This record's search had one more round than was tested there, and how often that still misses a structure wasn't measured.", "To scale any error here, 0.1 eV is 14% of this crystal's gap in HSE06. The tests and other runs of ours that the methods' notes cite mostly used earlier builds of the programs."], "on r²SCAN+rVV10": ["Aligned by the mean electrostatic potential, HSE06's valence-band top lies 0.16 eV below r²SCAN+rVV10's, and its conduction-band bottom level with r²SCAN+rVV10's, whose gap is 0.53 eV with the supercell's settings. Unless it is said below, a deep level stays put while those edges move, so its depth changes by that edge's shift.", "With r²SCAN+rVV10, VASP also relaxed the states that are stable or nearly so in a larger supercell, of 120 atoms whose images lie 16.9 Å apart, and corrected them likewise. That changed their energies by −0.13 eV at +1. In that cell they and the perfect crystal were last relaxed with four k-points in place of one, which by itself changed their energies by up to 0.07 eV. The results include those changes, while the structures are the first cell's. Any other charge takes the change of the nearest one that was repeated. Counting from the valence-band top, the first cell alone gave (+1/0) shallow, under 0.01 eV from the conduction-band bottom by a hydrogen-like model. A still larger cell might move the formation energy by up to as much again, either way.", "The level (+1/0) is shallow: no deeper state of its electron was found by a search that began in PBEsol, and a hydrogen-like model with a calculated band mass of 0.19 free-electron masses binds it by under 0.01 eV.", "At a charge of +1, it has 6 Te at 3.12 to 3.19 Å and 2 Bi at 3.42 Å.", "These energies put the crystal 1 meV per atom above its competing phases of other formulas, which is within the functional's error, so it is taken as level with them, which narrows the chemical potentials' range or fixes them. From its element at 0 K, whatever else that would form, it costs 2.13 eV less.", "These numbers aren't settled, and are only for information. With the Fermi level at the valence-band top, the formation energy came out at 3.16 eV at a charge of +3.", "The supercell's shape and volume were held, and the strain around this K reaches its images, so the formation energies may be too high or too low.", "The chemical potentials rest on energies at 0 K in r²SCAN+rVV10, by our DFT code, of the elements, the host and any competing phases, each relaxed within its symmetry and searched for lower magnetic states in small cells. Those phases were picked from lists of known and predicted crystals by earlier calculations and learned potentials' estimates, so one may have been missed. Unmeasured cells that seem to be only the host with a little of the guest weren't counted.", "The potentials depend on a compound of which our lists have no measured structure. If it isn't really so stable, the defect would usually cost less."], "on HSE06": ["Our DFT code then relaxed the perfect cell and three of the defect's structures in HSE06, on the same lattice but without dispersion forces. The perfect cell's atoms moved by up to 0.04 Å, which gained 0.05 eV, and the defect's structures were given the same moves beforehand. The valence-band top and the gap of 0.72 eV are HSE06's by our DFT code for the crystal's own cell, whose atoms were relaxed likewise, but on a k-mesh and with its symmetry kept. That widened the gap by 0.02 eV.", "At each structure's end our DFT code searched for a lower electronic state, with the net spin free. The atoms were held in that search, so it can miss a state that is lower only once they have moved. For the states that count it found none more than 0.03 eV lower.", "With r²SCAN+rVV10, VASP also relaxed the states that are stable or nearly so in a larger supercell, of 120 atoms whose images lie 16.9 Å apart, and corrected them likewise. That changed their energies by −0.13 eV at +1. In that cell they and the perfect crystal were last relaxed with four k-points in place of one, which by itself changed their energies by up to 0.07 eV. HSE06 wasn't run in that cell, and its energies at those charges are given the same changes. Any other charge takes the change of the nearest one that was repeated.", "As the Fermi level rises through the gap, the defect's charge goes from +1 to 0. (+1/0) is shallow: no deeper state of its electron was found, and a hydrogen-like model with a calculated band mass of 0.19 free-electron masses binds it by under 0.01 eV. No negative state was found to be stable in the gap.", "Counting from the valence-band top, the study from r²SCAN+rVV10's energies, in HSE06's gap of 0.70 eV on r²SCAN's structure, has (+1/0) shallow, under 0.01 eV from the conduction-band bottom by a hydrogen-like model.", "At a charge of +1, it has 6 Te at 3.15 to 3.21 Å and 2 Bi at 3.44 Å.", "In HSE06 some of the charge is in a band at a charge of 0, so that state is left out.", "The defect's own relaxation in HSE06 gained 0.08 eV at +3 and 0.01 eV at +1.", "These further numbers aren't settled. A state at a charge of 0 isn't counted, since some of the charge is in a band. If it is counted, then by HSE06's own states, at +3, +1 and 0, (+1/0) lies 0.40 eV inside the conduction band. The energy of so spread an electron depends on the cell. At its one k-point, the perfect crystal's lowest empty level lies 0.51 eV above the conduction-band bottom, and the electron gains up to 0.06 eV by exchange with itself.", "A shallow level's depth isn't the hybrid's own, since the model takes the mass and permittivity that the study in r²SCAN used."], "on DD-RSH-CAM": ["Our DFT code then relaxed the perfect cell and three of the defect's structures in DD-RSH-CAM, on the same lattice but without dispersion forces. The perfect cell's atoms moved by up to 0.02 Å, which gained 0.01 eV, and the defect's structures were given the same moves beforehand. The valence-band top and the gap of 0.56 eV are DD-RSH-CAM's by our DFT code for the crystal's own cell, whose atoms were relaxed likewise, but on a k-mesh and with its symmetry kept. That hardly changed the gap. DD-RSH-CAM's share of exact exchange falls from 100% at short range to 4% at long range, which is the inverse of the crystal's electronic permittivity, and is half way between at 0.4 Å.", "At each structure's end our DFT code searched for a lower electronic state, with the net spin free. The atoms were held in that search, so it can miss a state that is lower only once they have moved. For the states that count it found none more than 0.03 eV lower.", "With r²SCAN+rVV10, VASP also relaxed the states that are stable or nearly so in a larger supercell, of 120 atoms whose images lie 16.9 Å apart, and corrected them likewise. That changed their energies by −0.13 eV at +1. In that cell they and the perfect crystal were last relaxed with four k-points in place of one, which by itself changed their energies by up to 0.07 eV. DD-RSH-CAM wasn't run in that cell, and its energies at those charges are given the same changes. Any other charge takes the change of the nearest one that was repeated.", "As the Fermi level rises through the gap, the defect's charge goes from +1 to 0. (+1/0) is shallow: no deeper state of its electron was found, and a hydrogen-like model with a calculated band mass of 0.19 free-electron masses binds it by under 0.01 eV. No negative state was found to be stable in the gap.", "Counting from the valence-band top, the study from r²SCAN+rVV10's energies, in HSE06's gap of 0.7 eV, has (+1/0) shallow, under 0.01 eV from the conduction-band bottom by a hydrogen-like model.", "At a charge of +1, it has 6 Te at 3.14 to 3.20 Å and 2 Bi at 3.43 Å.", "In DD-RSH-CAM some of the charge is in a band at a charge of 0, so that state is left out.", "The defect's own relaxation in DD-RSH-CAM gained 0.03 eV at +3 and 0.01 eV at +1.", "These further numbers aren't settled. A state at a charge of 0 isn't counted, since some of the charge is in a band. If it is counted, then by DD-RSH-CAM's own states, at +3, +1 and 0, (+1/0) lies 0.40 eV inside the conduction band. The energy of so spread an electron depends on the cell. At its one k-point, the perfect crystal's lowest empty level lies 0.51 eV above the conduction-band bottom, and the electron gains up to 0.06 eV by exchange with itself.", "A shallow level's depth isn't the hybrid's own, since the model takes the mass and permittivity that the study in r²SCAN used."]}, "run_times": ["HSE06 single point, with a search for lower states, in our DFT code (60 atoms): 19 s on one H200.", "HSE06 relaxation, with a search for lower states, in our DFT code (60 atoms): 14 s on one H100.", "HSE06 band edges of the host in our DFT code (20 atoms): 23 s on 16 vCPUs (AMD EPYC).", "HSE06 relaxation of the host's own cell in our DFT code (20 atoms): 63 s on 8 vCPUs (AMD EPYC).", "HSE06 band edges of the host in our DFT code (20 atoms): 155 s on 8 vCPUs (Intel Xeon).", "HSE06 relaxation, with a search for lower states, in our DFT code, 3 runs (61 atoms): 418 to 1,289 s each on 8 vCPUs (AMD EPYC, Intel Xeon).", "DD-RSH-CAM single point, with a search for lower states, in our DFT code (60 atoms): 322 s on 8 vCPUs (AMD EPYC).", "DD-RSH-CAM relaxation, with a search for lower states, in our DFT code, 4 runs (60 to 61 atoms): 309 to 782 s each on 8 vCPUs (AMD EPYC, Intel Xeon).", "DD-RSH-CAM band edges of the host in our DFT code (20 atoms): 44 s on 16 vCPUs (AMD EPYC).", "DD-RSH-CAM relaxation of the host's own cell in our DFT code (20 atoms): 223 s on 8 vCPUs (Intel Xeon).", "DD-RSH-CAM band edges of the host in our DFT code (20 atoms): 134 s on 8 vCPUs (Intel Xeon).", "HSE06 single point of a reference in our DFT code (1 atoms): 9 s on 8 vCPUs (AMD EPYC).", "r²SCAN+rVV10 single point, with a search for lower states, in our DFT code, 2 runs (60 to 61 atoms): 93 to 145 s each on 8 vCPUs (Intel Xeon).", "r²SCAN+rVV10 single point of a reference in our DFT code (1 atoms): 5 s on 8 vCPUs (Intel Xeon)."]}